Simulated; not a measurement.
{"formula": "La4CSeS2", "space_group": "P2/m", "property": "electric field gradients and quadrupole couplings", "method": {"name": "r²SCAN+rVV10", "program": "dft", "known_error": "In our tests on 74 crystals, 83 quadrupole couplings of various elements lay typically 10% from the measured ones, and within 25% four times in five, though small ones can be far off."}, "notes": ["The gradients are for atoms at rest. Vzz is the tensor's principal value of largest size. A coupling is the size of eQVzz/h, for the isotope's tabulated quadrupole moment Q (Stone, IAEA, INDC(NDS)-0833, 2021). A site's number counts its element's sites in the structure's order."], "caution": "Some of these results are doubtful; see the notes after them.", "values": {"sites": {"La1": {"Vzz_1e21_V_per_m2": -3.55, "asymmetry": 0.01, "Vzz_axis": "towards a neighbouring C", "isotope": "139La", "quadrupole_coupling_size_MHz": 17.7, "highest_NQR_line_MHz": 3.79}, "La2": {"Vzz_1e21_V_per_m2": 4.01, "asymmetry": 0.18, "Vzz_axis": "along its bonds to S and Se", "isotope": "139La", "quadrupole_coupling_size_MHz": 20.0, "highest_NQR_line_MHz": 4.26}, "C": {"Vzz_1e21_V_per_m2": 0.16, "asymmetry": 0.94}, "Se": {"Vzz_1e21_V_per_m2": -1.04, "asymmetry": 0.18}, "S1": {"Vzz_1e21_V_per_m2": -0.34, "asymmetry": 0.18, "isotope": "33S", "quadrupole_coupling_size_MHz": 0.562, "highest_NQR_line_MHz": 0.283}, "S2": {"Vzz_1e21_V_per_m2": 0.85, "asymmetry": 0.48, "isotope": "33S", "quadrupole_coupling_size_MHz": 1.42, "highest_NQR_line_MHz": 0.738}}}, "structure": {"cell": {"a": 7.139, "b": 4.096, "c": 7.267, "beta": 108.96}, "sites": [["La", "2m", 0.2412, 0, 0.7738], ["La", "2n", 0.2266, 0.5, 0.2206], ["C", "1a", 0, 0, 0], ["Se", "1f", 0, 0.5, 0.5], ["S", "1e", 0.5, 0.5, 0], ["S", "1g", 0.5, 0, 0.5]], "relaxed_in": "r²SCAN+rVV10", "starting_structure": "a calculated one from the Alexandria database"}, "ground_state": {"method": "r²SCAN+rVV10", "program": "dft", "energy_above_hull_meV_per_atom": 38, "magnetic_order": "none"}, "notes_on_the_results": {"notes": ["At C, Se, S1 and S2, a coarser mesh of k-points may change the gradient by up to a quarter, or by 0.04 × 10²¹ V/m² where it is small.", "Where the asymmetry is near 1, Vzz's sign and axis say little."]}, "run_times": {"this_property": ["r²SCAN+rVV10 single point with electric field gradients, 2 runs (8 atoms): 17 s (972 k-points) and 29 s (1,920 k-points) on 16 vCPUs (AMD EPYC)."]}}